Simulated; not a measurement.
{"formula": "Hf2Ni2Cu3", "space_group": "C2/m", "property": "optical response and colour of a metal", "method": {"name": "r²SCAN", "program": "dft", "known_error": "In our tests on 21 metals, its reflectance near 633 nm missed the measured one by 4 percentage points in the median, but by 19 to 28 in copper, TiN and AuAl₂, and in an earlier test by 38 in VN."}, "notes": ["The spectrum is that of independent particles, without local fields or spin–orbit coupling. The free electrons' damping isn't calculated, but taken as 0.1 eV. The transitions between bands are smeared by 0.1 eV, and their lifetimes, which would smooth peaks and dips, are left out.", "A reflectance is a flat surface's at normal incidence, and the colour is that of its mirror reflection in daylight. They and ε are means over polarisations. The film is free-standing and has that mean ε, and the sunlight is AM1.5G. The sphere is far smaller than the wavelength, and a value for a range is a mean over photon energy.", "r²SCAN puts the filled d bands of Cu too high, so any transitions from them begin too low, in a true metal by some tenths of an eV.", "The lowest plasmon is taken as the first energy at which ε₁ rises through zero with an ε₂ under 2, or under 5 if that zero is sharp. The strongest peak of energy loss can lie far higher. Over 8 eV ε₁ often grazes zero, so the plasmon can be many eV wide, and another zero could have counted. Its energy hasn't been tested against measurement."], "values": {"unscreened_plasma_energy_of_free_electrons_eV": 4.12, "least_unscreened_plasma_energy_over_polarisations_eV": 3.64, "polarisation_of_plasmon_and_onset": "in the direction in which the crystal conducts best", "lowest_plasmon_eV": 14.91, "interband_onset_eV": null, "reflectance_percent": {"450 nm": 52, "550 nm": 54, "633 nm": 55, "650 nm": 55}, "permittivity_at_633_nm": {"ε1": -1.3, "ε2": 18}, "interband_ε2": {"0.5 eV": 84, "0.75 eV": 56, "1 eV": 40, "1.25 eV": 33, "1.5 eV": 25, "2 eV": 18, "3 eV": 14, "5 eV": 9.3}, "plasmonic_quality_−ε1/ε2_at_633_nm": 0.08, "colour_CIELAB": {"L*": 78, "a*": 1, "b*": 2, "C*": 2}, "sunlight_absorbed_by_an_opaque_piece_percent": 38, "daylight_through_a_10_nm_film_percent": 26, "width_of_hyperbolic_range_eV": 0.0, "absorption_of_a_small_sphere_in_water_um2_per_um3": {"400 to 700 nm": 16, "700 to 1350 nm": 4.9}, "mean_interband_ε2_from_800_to_2500_nm": 44}, "structure": {"cell": {"a": 8.622, "b": 3.891, "c": 6.283, "beta": 111.59}, "sites": [["Hf", "4i", 0.3601, 0, 0.2317], ["Ni", "4i", 0.3519, 0, 0.8087], ["Cu", "2a", 0, 0, 0], ["Cu", "4i", 0.1249, 0, 0.4357]], "relaxed_in": "r²SCAN", "starting_structure": "a calculated one from the Alexandria database"}, "ground_state": {"method": "r²SCAN", "program": "dft", "energy_above_hull_meV_per_atom": 46, "magnetic_order": "none"}, "notes_on_the_results": {"notes": ["The free electrons' plasma energy is 4.12 eV (4.4 along b, 4.3 at 32° from c and 3.6 at 10° from a). The plasmon is given for light polarised in the direction in which the crystal conducts best. That polarisation's ε₁ first rises through zero at 3.56 eV, but with an ε₂ of 8.2 that is too damped to count as a plasmon. The lowest zero that is sharp, or has little loss, is the plasmon at 14.91 eV.", "For light polarised in the direction in which the crystal conducts best, the ε₂ of the transitions between bands is already over 1 at 0.3 eV, the lowest energy that is looked at, so no onset is given. A clear window, in which it stays under 1 just above the plasmon, is looked for only where the plasmon lies under 5 eV.", "At 633 nm, by axis, ε is −6.4 + 15i along b, −2.2 + 17i nearly perpendicular to the ab plane and 4.6 + 20i at 5° from a. Depending on the polarisation, the reflectance runs from 51 to 59%, a contrast of 8 points.", "The absorption of a small sphere of it in water has no strong, clear peak between 0.5 and 5 eV, but rises to 56 μm² per μm³ by 5 eV. The sphere's plasmon needs ε₁ near −3.5 and a small ε₂.", "From 1.73 eV to 2.88 eV, ε₁ is negative for one polarisation and positive for another, and that is the widest of several such stretches. But to count as hyperbolic it has to be larger in size than ε₂ in both, and no such range is 0.05 eV wide. Within that stretch it comes nearest at 1.96 eV, where ε is −6.4 + 15i along b and 4.6 + 20i at 5° from a."]}, "run_times": {"this_property": ["r²SCAN single point with independent-particle optics (7 atoms, 756 k-points, 125 bands, k·p interpolation between the k-points): 3.4 min on 4 vCPUs (Intel Xeon)."]}}